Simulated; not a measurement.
{"material": "amorphous SiO₂/largely crystalline HfO₂ with an oxide layer of 75% Ho and 25% Gd", "family": "dipole layers between amorphous silica and largely crystalline hafnia", "design": {"dopant": "Ho", "codopant": "Gd", "share": 25}, "added_cations_1e14_per_cm2": {"Gd": 1.81, "Ho": 5.44}, "method": "Learned potentials made this structure. NEP89 quenched the two films, and PET-MAD relaxed them, and then, with every mass set to 25 u, melted the middle of the stack at 5000 K, held it at 3200 K for 4.5 ps, cooled it to 1400 K in 9 ps and then to 100 K, and relaxed it. r²SCAN in VASP at 420 eV (PAW, Γ point, dipole correction) then relaxed it for up to 12 steps, towards 0.12 eV/Å. Atoms tagged 0 stayed where the potentials put them, and those tagged 2 moved as one body. A threshold shift is the vacuum step of a blank, which is the same stack with a layer of HfO₂, less this stack's. The learned potential is poor for open 4f shells, so it melted Y in place of Gd, and only the DFT relaxation tells the two apart. There Gd is trivalent, with its 4f electrons held in the core, so their levels are left out of the gap. The learned potential is poor for open 4f shells, so it melted Y in place of Ho, and only the DFT relaxation tells the two apart. There Ho is trivalent, with its 4f electrons held in the core, so their levels are left out of the gap. Our DFT code has no PAW file of Eu, Gd or Yb with 4f in the core, so VASP calculated these cells. The undoped ones are our DFT code's.", "check_against_measurements": "This method missed its check: for six elements, differences between mean shifts were 0.32 V off, where 0.25 was allowed and predicting no change gives 0.44. That supports a large change's direction, and not its size. The other quantities are unchecked. Measured with Gd alone, in other stacks: about −0.35 V from a cap of unknown dose, though +0.11 V without the gate's silicon overlayer (Caraveo-Frescas et al., Applied Physics Letters, 2012). No measured shift was compared for Ho.", "limits": "There is no silicon channel, gate metal or fixed charge, and the layer was put at the interface by hand. The potentials have no explicit long-range electrostatics. PET-MAD's energies favour large dipoles more than r²SCAN's do, so it probably exaggerates differences between layers. The slab's free faces can set its gap. The melt's height is fixed by an assumed volume for each oxide, which the added thickness mostly repeats.", "note": "This is one small glass. Its step scatters from glass to glass by 0.6 to 1.2 V, depending on the layer, so only the mean of many is a prediction. A state's shares are of its weight inside VASP's PAW spheres, and another division would give other shares.", "caution": "Some of these results are doubtful; see the notes after them.", "zero_of_the_shifts": "The blank only adds HfO₂ to HfO₂, which should shift nothing, yet its vacuum step lies 0.26 ± 0.05 V from that of the stack with no layer, for an unknown cause. So the zero of these shifts is unsure by about that much, and those from the blank were mostly more negative than the measured ones. This layer's mean shift is negative from the blank and positive from the stack with no layer, so the calculation doesn't show which way it moves a threshold.", "threshold_shift_of_all_cells_V": {"mean": -0.245, "standard_error": 0.076, "cells": 127, "mean_from_the_stack_with_no_layer": 0.015}, "r2SCAN": {"vacuum_step_hafnia_less_silica_eV": 0.304, "slab_gap_eV": 3.607, "highest_filled_state_shares": {"O": 0.95, "Si": 0.0, "Hf": 0.05, "Ho": 0.0, "Gd": 0.0}, "lowest_empty_state_shares": {"O": 0.22, "Si": 0.07, "Hf": 0.01, "Ho": 0.08, "Gd": 0.62}, "threshold_shift_V": -1.722, "largest_force_left_eV_per_angstrom": 0.202, "dopants": {"Gd": {"effective_coordination_number": 4.97, "oxygen_bond_angstrom": 2.295, "share_of_its_oxygens_on_Si": 0.44, "share_of_its_oxygens_on_Hf": 0.33}, "Ho": {"effective_coordination_number": 4.99, "oxygen_bond_angstrom": 2.215, "share_of_its_oxygens_on_Si": 0.42, "share_of_its_oxygens_on_Hf": 0.54}}, "Si_O_Si_bridges": 44, "oxygens_on_one_Si": 9, "O_O_bonds": 0}, "structure_from_the_learned_potentials": {"cell_angstrom": [10.5, 10.5, 29.0], "elements": "O O O O O O Si O O O O O Si Si O O Si O O Si O O Si Si O O O Si O Si Si O O O O O Si O O O Si O O Si Si Si O Si Si Si Si Si O O Si Si O O O O O Si O O Si O O O O O O O Hf O Hf Hf O Hf Hf Hf O Hf O O O O O O O Hf Hf O Hf Hf O O O O Hf O O O Hf O O O O Hf O O O O O Hf O O O Hf Hf Hf O Hf O O O Hf Hf O O O O O O O O O O Hf Hf O O O Hf O O O Ho Ho O O Ho Ho O O Gd O Ho Gd O O O Ho O O", "tags": "11011101000011110100001111110101011001101010001011111001111110011000000121112121222212212121211121221121211211122111211112222122112212222121112211111111111111111111", "positions_angstrom": [[7.281, 1.821, 11.635], [2.895, 4.192, 11.474], [5.738, 10.232, 6.18], [3.445, 5.652, 13.719], [0.752, 3.917, 13.069], [4.268, 2.077, 10.498], [6.43, 6.566, 7.408], [2.225, 6.78, 11.702], [1.25, 0.537, 7.293], [0.655, 1.933, 5.173], [3.642, 8.702, 6.618], [6.142, 5.999, 8.93], [5.944, 3.643, 13.889], [5.132, 6.842, 9.914], [10.051, 1.313, 8.956], [4.154, 8.92, 12.796], [0.728, 7.141, 7.809], [2.137, 1.573, 9.447], [9.621, 7.134, 5.262], [8.644, 1.46, 8.147], [10.139, 5.967, 7.566], [3.02, 0.403, 5.5], [3.359, 5.623, 12.109], [7.017, 0.795, 12.865], [7.014, 8.246, 14.764], [5.95, 0.659, 14.082], [0.157, 8.206, 11.844], [10.112, 4.331, 11.999], [0.461, 9.756, 5.067], [7.578, 5.427, 12.392], [0.999, 1.764, 8.33], [5.693, 8.189, 10.561], [2.16, 6.698, 7.157], [0.029, 5.554, 11.046], [9.546, 3.113, 11.124], [4.944, 6.432, 6.694], [1.363, 0.512, 5.676], [7.817, 2.5, 9.154], [8.525, 0.251, 13.409], [7.773, 0.113, 7.921], [3.626, 0.877, 9.56], [8.379, 9.39, 5.751], [7.315, 4.398, 11.143], [7.14, 9.61, 6.808], [4.124, 10.233, 6.557], [3.674, 7.267, 7.329], [6.478, 5.201, 13.622], [10.28, 2.947, 6.157], [0.743, 7.004, 10.946], [9.609, 0.553, 14.691], [5.04, 9.34, 11.484], [7.955, 2.936, 10.715], [0.238, 1.656, 14.213], [0.056, 8.493, 7.214], [9.87, 8.713, 5.761], [3.673, 2.812, 11.822], [6.424, 10.057, 11.935], [0.937, 7.367, 9.401], [4.661, 5.97, 11.198], [5.26, 0.264, 16.518], [2.587, 1.989, 12.793], [9.252, 5.818, 6.21], [8.962, 2.128, 6.695], [7.8, 6.951, 12.113], [1.478, 2.632, 13.823], [9.746, 4.379, 5.566], [3.961, 7.389, 8.924], [6.796, 8.162, 7.471], [7.65, 5.815, 6.616], [4.055, 0.388, 8.051], [0.745, 3.134, 7.473], [3.916, 10.114, 10.536], [5.228, 6.624, 22.402], [5.155, 4.178, 19.915], [5.175, 0.285, 18.561], [8.743, 5.562, 18.485], [5.227, 2.74, 23.876], [7.024, 8.305, 19.75], [3.477, 4.036, 23.506], [3.478, 4.859, 15.795], [1.728, 2.741, 23.878], [6.979, 9.287, 23.503], [10.478, 0.257, 22.117], [6.977, 2.786, 21.921], [3.518, 9.587, 18.241], [5.23, 7.992, 23.874], [5.227, 10.432, 23.928], [8.749, 0.876, 16.013], [3.476, 2.785, 21.921], [1.723, 5.636, 18.558], [3.478, 9.287, 23.503], [8.826, 9.439, 19.986], [6.975, 4.036, 23.506], [10.488, 3.032, 19.777], [5.254, 9.366, 20.068], [1.809, 4.151, 19.923], [3.478, 0.258, 22.114], [6.972, 6.991, 18.103], [8.726, 6.622, 22.404], [10.481, 8.037, 21.917], [1.68, 9.37, 20.04], [8.675, 1.612, 20.22], [10.478, 9.284, 23.505], [1.73, 1.692, 20.295], [3.479, 5.509, 22.117], [10.454, 9.589, 17.932], [6.945, 4.494, 18.17], [1.727, 6.622, 22.401], [8.823, 5.574, 16.342], [0.089, 7.002, 18.167], [1.618, 6.833, 20.273], [8.728, 7.991, 23.875], [8.727, 10.433, 23.933], [6.952, 3.046, 19.764], [3.594, 1.701, 18.3], [10.399, 1.704, 18.301], [10.478, 2.784, 21.924], [8.773, 0.391, 18.512], [10.499, 8.282, 19.784], [3.499, 2.986, 19.784], [1.772, 5.918, 16.347], [5.229, 1.373, 22.403], [3.479, 8.036, 21.919], [1.727, 5.182, 23.929], [5.227, 5.182, 23.93], [5.201, 5.709, 18.539], [1.728, 1.372, 22.405], [8.729, 2.742, 23.878], [7.036, 9.742, 18.289], [5.287, 1.638, 20.249], [8.724, 5.182, 23.932], [6.976, 5.508, 22.116], [0.115, 7.112, 14.455], [6.981, 8.037, 21.918], [1.727, 7.991, 23.872], [6.98, 0.26, 22.116], [1.728, 10.432, 23.931], [3.459, 8.322, 19.834], [10.477, 4.036, 23.508], [4.907, 6.137, 16.389], [5.34, 6.868, 20.222], [8.734, 6.871, 20.146], [8.73, 1.374, 22.407], [10.475, 5.509, 22.118], [7.272, 2.758, 14.051], [7.016, 1.753, 18.187], [1.761, 0.448, 18.515], [6.652, 1.791, 15.987], [9.005, 4.878, 13.082], [3.471, 4.407, 17.839], [4.997, 9.334, 14.96], [8.851, 8.352, 13.364], [2.694, 8.788, 15.25], [3.422, 6.857, 18.487], [0.84, 8.193, 16.321], [8.713, 4.137, 19.97], [0.055, 5.087, 15.207], [1.968, 8.461, 13.32], [5.15, 3.587, 15.305], [2.023, 3.397, 15.131], [10.495, 4.456, 18.194], [6.931, 6.429, 15.808], [10.403, 9.634, 14.694], [4.967, 3.2, 12.691]]}, "structure_after_r2SCAN": {"cell_angstrom": [10.5, 10.5, 29.0], "elements": "O O O O O O Si O O O O O Si Si O O Si O O Si O O Si Si O O O Si O Si Si O O O O O Si O O O Si O O Si Si Si O Si Si Si Si Si O O Si Si O O O O O Si O O Si O O O O O O O Hf O Hf Hf O Hf Hf Hf O Hf O O O O O O O Hf Hf O Hf Hf O O O O Hf O O O Hf O O O O Hf O O O O O Hf O O O Hf Hf Hf O Hf O O O Hf Hf O O O O O O O O O O Hf Hf O O O Hf O O O Ho Ho O O Ho Ho O O Gd O Ho Gd O O O Ho O O", "tags": "11011101000011110100001111110101011001101010001011111001111110011000000121112121222212212121211121221121211211122111211112222122112212222121112211111111111111111111", "positions_angstrom": [[7.453, 1.834, 11.398], [3.023, 4.313, 11.289], [5.738, 10.232, 6.18], [3.604, 5.56, 13.624], [0.927, 3.986, 12.938], [4.347, 2.195, 10.278], [6.43, 6.566, 7.408], [2.324, 6.887, 11.703], [1.25, 0.537, 7.293], [0.655, 1.933, 5.173], [3.642, 8.702, 6.618], [6.142, 5.999, 8.93], [6.087, 3.626, 13.678], [5.192, 6.924, 9.886], [10.053, 1.28, 8.942], [4.384, 8.952, 12.676], [0.728, 7.141, 7.809], [2.134, 1.564, 9.446], [9.621, 7.134, 5.262], [8.644, 1.46, 8.147], [10.139, 5.967, 7.566], [3.02, 0.403, 5.5], [3.455, 5.708, 12.046], [7.177, 0.936, 12.738], [7.206, 8.279, 14.606], [6.088, 0.63, 13.929], [0.241, 8.3, 11.744], [10.257, 4.371, 11.891], [0.461, 9.756, 5.067], [7.734, 5.472, 12.274], [0.999, 1.764, 8.33], [5.804, 8.317, 10.368], [2.16, 6.698, 7.157], [0.164, 5.615, 10.969], [9.696, 3.184, 10.967], [4.944, 6.432, 6.694], [1.363, 0.512, 5.676], [7.88, 2.622, 9.018], [8.69, 0.302, 13.223], [7.773, 0.113, 7.921], [3.652, 0.926, 9.525], [8.379, 9.39, 5.751], [7.458, 4.472, 11.012], [7.14, 9.61, 6.808], [4.124, 10.233, 6.557], [3.674, 7.267, 7.329], [6.65, 5.173, 13.494], [10.28, 2.947, 6.157], [0.851, 7.07, 10.92], [9.793, 0.601, 14.458], [5.223, 9.446, 11.372], [8.09, 3.02, 10.578], [0.407, 1.712, 13.978], [0.056, 8.493, 7.214], [9.87, 8.713, 5.761], [3.793, 2.923, 11.618], [6.592, 10.172, 11.766], [1.01, 7.414, 9.366], [4.787, 6.127, 11.223], [5.488, 0.261, 16.309], [2.727, 2.05, 12.564], [9.252, 5.818, 6.21], [8.962, 2.128, 6.695], [7.939, 6.999, 12.009], [1.657, 2.682, 13.648], [9.746, 4.379, 5.566], [3.961, 7.389, 8.924], [6.796, 8.162, 7.471], [7.65, 5.815, 6.616], [4.055, 0.388, 8.051], [0.745, 3.134, 7.473], [3.967, 10.218, 10.559], [5.475, 6.628, 22.079], [5.384, 4.166, 19.643], [5.404, 0.276, 18.335], [8.976, 5.542, 18.228], [5.474, 2.744, 23.552], [7.263, 8.308, 19.464], [3.725, 4.04, 23.182], [3.684, 4.824, 15.616], [1.975, 2.744, 23.555], [7.226, 9.291, 23.18], [10.725, 0.261, 21.794], [7.225, 2.79, 21.598], [3.761, 9.578, 17.955], [5.478, 7.996, 23.55], [5.475, 10.436, 23.604], [8.945, 0.923, 15.786], [3.723, 2.789, 21.597], [1.948, 5.639, 18.308], [3.725, 9.29, 23.18], [9.061, 9.44, 19.696], [7.223, 4.04, 23.182], [10.734, 3.022, 19.472], [5.486, 9.35, 19.79], [2.03, 4.152, 19.647], [3.725, 0.262, 21.79], [7.209, 6.986, 17.818], [8.973, 6.626, 22.08], [10.728, 8.041, 21.594], [1.909, 9.368, 19.715], [8.92, 1.616, 19.915], [10.725, 9.288, 23.181], [1.971, 1.695, 19.975], [3.726, 5.513, 21.793], [10.667, 9.596, 17.655], [7.165, 4.49, 17.925], [1.975, 6.626, 22.078], [8.968, 5.469, 16.119], [0.297, 6.981, 17.898], [1.858, 6.85, 19.966], [8.976, 7.995, 23.551], [8.975, 10.437, 23.609], [7.186, 3.049, 19.484], [3.833, 1.686, 18.022], [10.639, 1.694, 18.009], [10.726, 2.788, 21.6], [9.007, 0.394, 18.24], [10.723, 8.292, 19.495], [3.722, 2.99, 19.487], [2.003, 5.908, 16.108], [5.476, 1.377, 22.08], [3.726, 8.039, 21.595], [1.975, 5.186, 23.605], [5.475, 5.186, 23.607], [5.435, 5.686, 18.291], [1.975, 1.376, 22.082], [8.976, 2.745, 23.555], [7.272, 9.743, 18.022], [5.529, 1.644, 19.953], [8.971, 5.186, 23.608], [7.224, 5.512, 21.792], [0.094, 7.122, 14.354], [7.229, 8.041, 21.594], [1.975, 7.994, 23.549], [7.228, 0.264, 21.792], [1.976, 10.436, 23.608], [3.69, 8.315, 19.53], [10.724, 4.04, 23.184], [5.149, 6.07, 16.148], [5.591, 6.868, 19.918], [8.963, 6.876, 19.849], [8.977, 1.378, 22.083], [10.723, 5.512, 21.794], [7.383, 2.647, 13.714], [7.246, 1.75, 17.922], [2.002, 0.441, 18.228], [6.822, 1.765, 15.784], [9.139, 4.879, 12.965], [3.689, 4.384, 17.626], [5.209, 9.32, 14.808], [8.996, 8.396, 13.257], [2.892, 8.89, 14.971], [3.657, 6.841, 18.198], [1.072, 8.201, 16.072], [8.964, 4.123, 19.671], [0.236, 5.11, 15.096], [2.136, 8.93, 13.027], [5.348, 3.505, 15.107], [2.256, 3.355, 14.966], [10.739, 4.452, 17.89], [7.152, 6.452, 15.632], [10.64, 9.711, 14.43], [5.107, 3.252, 12.469]]}, "notes_on_the_results": {"known_limit": "Where our DFT code holds a lanthanide's 4f shell in the core, it uses pslibrary's PAW files with an added f projector. That projector was set by agreement with VASP, so a repeat in VASP isn't wholly independent. "}, "run_times": ["melt and quench of 2 cells with the learned potential PET-MAD, 64 runs (164 atoms): 2,476 to 5,236 s each on 4 vCPUs (AMD EPYC, Intel Xeon).", "r²SCAN relaxation in VASP, 128 runs (164 atoms): 1,748 to 6,874 s each on 16 vCPUs (AMD EPYC, Intel Xeon).", "HSE06 single point in VASP, 4 runs (164 atoms): 1,313 to 2,103 s each on 16 vCPUs (AMD EPYC, Intel Xeon)."]}